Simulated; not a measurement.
{"formula": "LiAlSi", "space_group": "F-43m", "property": "surface energy and band edges", "of": {"face": "(3 1 1)", "terminations": ["Si, with Al at 0.45 Å beneath it as cut", "Li, with Al at 0.89 Å beneath it as cut"]}, "method": {"name": "r²SCAN on a slab, with HSE06 for the band edges that are marked so", "program": "dft", "known_error": "We haven't tested such a face's values against measurement."}, "notes": ["The surface stress is rough: in our test on one face of a metal, it went from 0.8 to 1.9 N/m with the mesh and the thickness.", "The slab's two sides differ, so its energy and stress are their means, and any pair of numbers is in the order of the terminations.", "The slab is bare and stoichiometric. A learned potential (PET-OMat) chose its cut and starting positions, from which r²SCAN relaxed it, with its middle held. A reconstruction may have been missed."], "caution": "Some of these results are doubtful; see the notes after them.", "values": {"mean_surface_energy_J_per_m2": 1.24, "ionisation_energy_eV": null, "electron_affinity_eV": null, "mean_tensile_surface_stress_averaged_over_directions_N_per_m": 0.8, "outer_atoms_move_out_from_slab_middle_A": [{"Si": 0.03}, {"Li": {"least": -0.28, "greatest": 0.14}}]}, "structure": {"cell": {"a": 5.918}, "sites": [["Li", "4a", 0, 0, 0], ["Al", "4b", 0.5, 0.5, 0.5], ["Si", "4c", 0.25, 0.25, 0.25]], "relaxed_in": "r²SCAN", "starting_structure": "a measured one from the Crystallography Open Database", "slab": {"atoms": 72, "thickness_A": 21.4, "surface_cell": {"a": 7.25, "b": 8.37, "gamma": 73.2}}}, "ground_state": {"method": "r²SCAN", "program": "dft", "energy_above_hull_meV_per_atom": 0, "magnetic_order": "none"}, "notes_on_the_results": {"notes": ["Once relaxed, the slab seems to have an electric field inside, which tilts its levels from one face to the other. So its levels are unreliable, and aren't given as values.", "Relaxing forms new Si–Si bonds of 2.48 Å, and doubles the face's cell.", "It moves Al atoms by up to 1.1 Å, so the values are of a face that has rearranged, and may no longer end as it was cut.", "The slab has no gap, because its faces have states of their own or charge passes between them. Moments or a larger reconstruction could open a gap and lower the energy.", "The cut breaks 10.3 Al–Si (2.56 Å) and 10.3 Li–Si (2.56 Å) bonds per nm², besides 17.2 Li–Al (2.96 Å) contacts, for the two new faces together.", "Another cut of this face gives 1.14 J/m², as the mean of its two sides.", "Another cut of this face gives 1.31 J/m², as the mean of its two sides.", "The remaining notes are on the crystal's structure and ground state.", "In r²SCAN, a gap as narrow as this crystal's is often half the real one, or less."]}, "run_times": {"this_property": ["The learned potential PET-OMat, first guess at the structure, which DFT may not use (3 atoms): 11 s on 4 vCPUs (AMD EPYC).", "The learned potential PET-OMat, screening and relaxations of candidate slabs, 5 runs (at most 128 atoms): from 41 s to 96 s (both of those: 1 face) on 16 vCPUs, summing to 5.6 min.", "r²SCAN single point, 11 runs: from 6 s (3 atoms, 490 k-points) to 60 s (6 atoms, 2,002 k-points) on 4 vCPUs (AMD EPYC), summing to 3.7 min.", "r²SCAN single point, 30 runs: from 10 s (54 atoms, 6 k-points, cell with vacuum) to 2.3 min (72 atoms, 56 k-points, cell with vacuum) on 16 vCPUs (AMD EPYC), summing to 21 min.", "r²SCAN single point, 4 runs: from 9 s (3 atoms, 3,211 k-points) to 33 s (3 atoms, 3,744 k-points) on 4 vCPUs, summing to 1.7 min.", "r²SCAN relaxation in a fixed cell, 18 runs (cell with vacuum): from 10 s (21 atoms, 24 k-points, 5 steps) to 2.0 min (72 atoms, 25 k-points, 6 steps) on 16 vCPUs (AMD EPYC), summing to 12 min.", "r²SCAN single point with band energies, 5 runs (cell with vacuum): from 24 s (42 atoms, 25 k-points, bands at 28 k-points) to 65 s (42 atoms, 91 k-points, bands at 26 k-points) on 16 vCPUs (AMD EPYC), summing to 3.9 min.", "r²SCAN single point with band energies (3 atoms, 7×7×7 k-mesh, bands at 1 k-point): 3 s on 4 vCPUs (AMD EPYC).", "HSE06 single point with band energies (3 atoms, 7×7×7 k-mesh, bands at 2 k-points): 4 s on 16 vCPUs (AMD EPYC).", "HSE06 single point, 7 runs (cell with vacuum): from 21 s (21 atoms, 20 k-points) to 1.7 min (54 atoms, 9 k-points) on 16 vCPUs (AMD EPYC), summing to 6.2 min.", "Together these used 13 vCPU-hours.", "These runs were for 9 cuts of its faces together."]}}